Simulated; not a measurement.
{"formula": "CePdSb", "space_group": "P6_3/mmc", "property": "lattice thermal conductivity", "of": {"temperature_K": 600}, "method": {"name": "the phonons' Boltzmann equation by relaxation times, with three-phonon and isotope scattering but none by electrons or spins, and wave-like tunnelling between branches, on forces from r²SCAN", "program": "The DFT code and phono3py 4.13, with our own scripts for the force constants", "known_error": "In our tests near 300 K, some in PBEsol, crystals that were too anharmonic for this method or had imaginary modes came out at 0.3 to 4 times the measured value."}, "notes": ["The crystal is taken as perfectly ordered, and any mixing of its elements on one kind of site, as in a solid solution, would usually lower the conductivity, and greatly if their masses differ widely.", "The supercells' electrons are smeared by 0.2 eV, which weakens any anomaly that comes from the Fermi surface.", "The values leave out spin–orbit coupling.", "The remaining notes are on the crystal's structure and ground state.", "r²SCAN leaves the 4f electron of trivalent Ce at the Fermi level, which can make an insulator a metal. A partly filled 4f shell has several states in r²SCAN, and a calculation can end in one that is up to 0.1 eV per atom above the lowest.", "In our tests on intermetallic compounds and pnictides of trivalent Ce, HSE06 closed so narrow a gap in about half, and widened it in most others. So the gap in r²SCAN can be too wide as well as too narrow, and the crystal may be a metal.", "r²SCAN can choose the wrong magnetic order, or give one to a crystal that really has none."], "caution": "Some of these results are doubtful; see the notes after them.", "values": {"conductivity_W_per_m_K": null}, "structure": {"cell": {"a": 4.608, "c": 8.114}, "sites": [["Ce", "2a", 0, 0, 0], ["Pd", "2c", "1/3", "2/3", 0.25], ["Sb", "2d", "1/3", "2/3", 0.75]], "relaxed_in": "r²SCAN", "starting_structure": "a calculated one from the Materials Project"}, "ground_state": {"method": "r²SCAN", "program": "dft", "energy_above_hull_meV_per_atom": 0, "magnetic_order": "antiferromagnetic", "kind_of_order_is_decided_in_this_method": false}, "notes_on_the_results": {"notes": ["The conductivity isn't settled, since the fitted force constants give imaginary phonons, among them one of 37i cm⁻¹ at Γ, moving the atoms mostly along c, with 62% of its kinetic energy on Pd and 36% on Sb, so the crystal may be unstable at 0 K in this method, though the error from the fit or the k-points can be as large in a soft mode.", "With the imaginary modes simply left out, phono3py gives 0.83 W/(m K) at 600 K, as a mean over directions, with principal values from 0.62 to 0.94. That is by relaxation times and tunnelling, and without four-phonon scattering. It may be far off, and counts as no value. In our test in DFT, five real crystals with modes of up to 110i cm⁻¹ came out at 0.3 to 1.9 times their measured conductivities.", "The forces are those of the antiferromagnetic state that was calculated, at 0 K. Its spins then have less symmetry than the crystal, so the fit averages the force constants over their domains, and misses the harmonic forces by 0.9%. Heat that the spins carry is left out, and so is their scattering of phonons. That scattering would lower the lattice's part, above all where the spins are disordered. In r²SCAN the crystal has no gap, or one of under 0.1 eV. Heat that electrons carry, which is most of a good metal's, is left out, and so is their scattering of phonons. In our test, InAs, InSb and black phosphorus, whose calculated gaps are under 0.1 eV, came within 13% of their measured conductivities. Cu, TiC and θ-TaN came within 15% of the lattice's part in published calculations that have that scattering, but W was 4 times as high. Al was about 2 to 3.5 times as high as published even without it. TiN, HfN, TaC and NbC, which were checked for their high values, were 4 to 9 times as high as published lattice parts.", "Its harmonic spectrum, by frozen waves, isn't settled, since shifts of the atoms by about 0.003 Å changed the energy or the moments by more than harmonic forces allow. So its stability isn't known, and the same may have spoilt the numbers here.", "The remaining notes are on the crystal's structure and ground state.", "The magnetic order is undecided, since the lowest states are too close to rank with confidence."]}, "run_times": {"this_property": ["Drawing of randomly displaced supercells: 1 s on 4 vCPUs (Intel Xeon).", "r²SCAN single point, 52 runs (spin-polarised): from 75 s (36 atoms, 18 k-points) to 8.1 min (60 atoms, 3×3×3 k-mesh) on 16 vCPUs (AMD EPYC), summing to 2.8 h.", "phono3py, harmonic phonons, after a fit of force constants to given forces (6 atoms, 2,025 q-points): 6 s on 16 vCPUs (AMD EPYC).", "phono3py, phonon Boltzmann transport by relaxation times with three-phonon scattering, after a fit of force constants to given forces (6 atoms, 2,025 q-points): 86 s on 16 vCPUs (AMD EPYC).", "Together these used 46 vCPU-hours."]}}